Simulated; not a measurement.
{"formula": "LaPO4", "space_group": "P2_1/c", "property": "relaxed structure and ground state", "method": {"name": "PBE", "program": "VASP 6.6.1", "in_general": "The crystal is relaxed with density functional theory in VASP, a plane-wave PAW code, using PBE, a GGA functional, with spin. DFT starts from a learned potential's guess (PET-MAD or PET-OMat) where that lies near the starting structure, and from the starting structure too where the guess goes far. A few collinear magnetic orders are tried wherever a moment survives, and the relaxation keeps the starting symmetry unless such an order lowers it. All this is at 0 K, for perfectly ordered crystals, without zero-point energy, spin–orbit coupling, a Hubbard U or long-range dispersion forces. VASP gives the energies, forces and stresses, and our own optimiser moves the atoms and the cell, with the stress corrected for the finite cutoff."}, "values": {"volume_Å3_per_atom": 13.17, "density_g_per_cm3": 4.92, "formation_energy_eV_per_atom": -3.023, "band_gap_eV": 4.55, "least_direct_gap_eV": 4.55, "magnetic_order": "none"}, "structure": {"cell": {"a": 6.54, "b": 7.158, "c": 8.334, "beta": 125.91}, "sites": [["La", "4e", 0.1868, 0.159, 0.2853], ["P", "4e", 0.3061, 0.6619, 0.1957], ["O", "4e", 0.116, 0.6711, 0.6188], ["O", "4e", 0.1917, 0.5067, 0.2508], ["O", "4e", 0.3327, 0.6033, 0.0291], ["O", "4e", 0.4212, 0.213, 0.1292]], "relaxed_in": "PBE", "starting_structure": "a measured one from the Crystallography Open Database", "before_relaxation": {"space_group": "P2_1/c", "cell": {"a": 6.503, "b": 7.071, "c": 8.28, "beta": 126.59}, "sites": [["La", "4e", 0.1809, 0.1603, 0.2815], ["P", "4e", 0.3074, 0.6639, 0.1953], ["O", "4e", 0.1165, 0.6685, 0.6201], ["O", "4e", 0.1974, 0.5077, 0.2497], ["O", "4e", 0.327, 0.6071, 0.0252], ["O", "4e", 0.4176, 0.2168, 0.1277]]}}, "measured": ["Measured at an unlisted temperature: a = 6.503 Å, b = 7.071 Å, c = 8.280 Å and β = 126.59° (Ni et al., American Mineralogist 80, 21, 1995; COD 9001647). The relaxed volume is 3.4% larger. In the measured cell, the relaxed fractional coordinates put every atom within 0.05 Å of its measured place."], "notes_on_the_results": {"notes": ["Relaxed LaPO₄: space group P2_1/c, 24 atoms in the primitive cell, 13.17 Å³ per atom, 4.92 g/cm³", "Neighbours: La has 9 O at 2.50 to 2.81 Å [1 more O at 3.30 Å]. P has 4 O (3 at 1.55 and 1 at 1.57 Å). O1 has 1 P at 1.57 Å and 3 La (1 at 2.64, 1 at 2.73 and 1 at 2.81 Å). O2 has 1 P at 1.55 Å and 2 La at 2.51 and 2.56 Å. O3 has 1 P at 1.55 Å and 2 La at 2.51 and 2.59 Å. O4 has 1 P at 1.55 Å and 2 La at 2.50 and 2.56 Å.", "Formation energy: −3.023 eV per atom, from double hcp La (space group P6_3/mmc), black P (space group Cmce; measured enthalpies start from red P or else from white P, which lies higher) and O₂ molecules.", "Magnetism: no moments survive from a start with parallel spins.", "Band gap (PBE): 4.55 eV, direct, at the zone-boundary point k = (0.5, 0, 0). The conduction bands are as low at a point near k = (0.33, 0, −0.33), to within 0.01 eV. Here k is in the reciprocal axes of the conventional cell."]}, "run_times": {"this_calculation": ["VASP, PBE single point, 2 runs (24 atoms): 56 s (16 k-points, spin-polarised, light settings) and 2.4 min (72 k-points) on 32 vCPUs (Intel Xeon).", "The learned potential PET-OMat, finite-difference Hessian to precondition DFT's relaxation (24 atoms): 12 s on 4 vCPUs (AMD EPYC).", "VASP, PBE relaxation (24 atoms, 16 k-points, 3 steps): 95 s on 32 vCPUs (Intel Xeon).", "VASP, PBE single point with band energies (24 atoms, 36 k-points, bands at 116 k-points): 9.1 min on 32 vCPUs (AMD EPYC).", "Together these used 7.5 vCPU-hours."]}}